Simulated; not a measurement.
{"formula": "Ga2Se3", "space_group": "C2/m", "property": "effective masses", "method": {"name": "r²SCAN+rVV10 without spin–orbit coupling or phonons, as the bare bands' conductivity masses, averaged over each edge's carriers at 300 K", "program": "The DFT code and BoltzTraP2 26.3.1", "known_error": "In our tests against HSE06 with spin–orbit coupling, r²SCAN's mean masses were 8% off for the electrons of 12 semiconductors and 13% off for the holes of nine, which were mostly too light."}, "notes": ["The layers lie in the bc plane.", "A carrier's mass is the harmonic mean over directions.", "The distance to the next band is the least at one k-point, among the states within 0.1 eV of the edge.", "Values are capped at 50 mₑ. A heavier mass is only rough, and the interpolation's noise can make it far too light.", "Coordinates of k are in the reciprocal axes of the conventional cell.", "The remaining notes are on the crystal's structure and ground state.", "The gap in r²SCAN+rVV10 is typically 20 to 30% too narrow, by our tests."], "caution": "The crystal's structure or ground state is in some doubt; see the notes after the results.", "structure": {"cell": {"a": 13.476, "b": 3.69, "c": 10.163, "beta": 97.5}, "sites": [["Ga", "4i", 0.1668, 0, 0.414], ["Ga", "4i", 0.3253, 0, 0.9329], ["Se", "4i", 0.1393, 0, 0.9119], ["Se", "4i", 0.3479, 0, 0.4128], ["Se", "4i", 0.4089, 0, 0.7447]], "relaxed_in": "r²SCAN+rVV10", "starting_structure": "a calculated one from the Open Quantum Materials Database"}, "values": {"electron_mass_mₑ": 0.32, "electron_masses_by_direction_mₑ": {"along b": 0.18, "at 2° from c": 0.34, "at 2° from the normal to the bc plane": 1.5}, "electron_mass_within_layers_mₑ": 0.23, "electron_density_of_states_mass_mₑ": 0.56, "effective_density_of_conduction_states_at_300_K_per_cm3": 1.1e+19, "conduction_bottom_at": "Γ", "distance_to_the_next_conduction_band_eV": 0.02, "hole_mass_mₑ": 0.65, "hole_masses_by_direction_mₑ": {"along b": 0.23, "at 2° from c": 7.7, "at 2° from the normal to the bc plane": "over 50"}, "hole_mass_within_layers_mₑ": 0.44, "hole_density_of_states_mass_mₑ": 3.2, "effective_density_of_valence_states_at_300_K_per_cm3": 1.5e+20, "valence_top_at": "near k = (0.53, 0, −0.42)", "distance_to_the_next_valence_band_eV": 0.07}, "ground_state": {"method": "r²SCAN+rVV10", "program": "dft", "energy_above_hull_meV_per_atom": 91, "magnetic_order": "none"}, "notes_on_the_results": {"notes": ["Holes, whose edge lies at a point near k = (0.53, 0, −0.42): 0.23 mₑ along b, 7.66 at 2° from c and 73 at 2° from the normal to the bc plane, with a harmonic mean of 0.65. Within the layers the mass runs from 0.23 mₑ along b to 7.67 along c, with a harmonic mean of 0.44. Their density-of-states mass, with all bands and valleys, is 3.24 mₑ. At the edge's own wavevector, the next band lies 0.18 eV lower. Among the states within 0.1 eV of the edge, that vertical distance falls to about 0.07 eV.", "The remaining notes are on the crystal's structure and ground state.", "The crystal lies 91 meV per atom above another structure of this formula, a measured one (COD 2020137) in space group Cc."]}, "run_times": {"this_property": ["r²SCAN+rVV10 single point with band energies, 6 runs (10 atoms, 40 k-points): from 10 s (bands at 52 k-points) to 33 s (bands at 320 k-points) on 16 vCPUs, summing to 1.8 min.", "r²SCAN+rVV10 single point with band energies (10 atoms, 40 k-points, bands at 1 k-point): 22 s on 4 vCPUs (AMD EPYC).", "BoltzTraP2, band interpolation and Boltzmann transport (10 atoms, 5 bands, 624 irreducible k-points): 31 s on 4 vCPUs (AMD EPYC).", "Together these used 32 vCPU-minutes."]}}